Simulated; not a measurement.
{"formula": "Ni2SbAs3", "space_group": "Pm", "property": "optical response and colour of a metal", "method": {"name": "r²SCAN", "program": "dft", "known_error": "In our tests on 21 metals, its reflectance near 633 nm missed the measured one by 4 percentage points in the median, but by 19 to 28 in copper, TiN and AuAl₂, and in an earlier test by 38 in VN."}, "notes": ["The spectrum is that of independent particles, without local fields or spin–orbit coupling. The free electrons' damping isn't calculated, but taken as 0.1 eV. The transitions between bands are smeared by 0.1 eV, and their lifetimes, which would smooth peaks and dips, are left out.", "A reflectance is a flat surface's at normal incidence, and the colour is that of its mirror reflection in daylight. They and ε are means over polarisations. The film is free-standing and has that mean ε, and the sunlight is AM1.5G. The sphere is far smaller than the wavelength, and a value for a range is a mean over photon energy.", "The lowest plasmon is taken as the first energy at which ε₁ rises through zero with an ε₂ under 2, or under 5 if that zero is sharp. The strongest peak of energy loss can lie far higher. Over 8 eV ε₁ often grazes zero, so the plasmon can be many eV wide, and another zero could have counted. Its energy hasn't been tested against measurement."], "values": {"unscreened_plasma_energy_of_free_electrons_eV": 4.18, "least_unscreened_plasma_energy_over_polarisations_eV": 3.55, "polarisation_of_plasmon_and_onset": "in the direction in which the crystal conducts best", "lowest_plasmon_eV": 19.39, "interband_onset_eV": null, "reflectance_percent": {"450 nm": 60, "550 nm": 60, "633 nm": 59, "650 nm": 58}, "permittivity_at_633_nm": {"ε1": 8.9, "ε2": 34}, "interband_ε2": {"0.5 eV": 31, "0.75 eV": 24, "1 eV": 23, "1.25 eV": 24, "1.5 eV": 28, "2 eV": 34, "3 eV": 21, "5 eV": 7.5}, "colour_CIELAB": {"L*": 82, "a*": 0, "b*": 0, "C*": 0}, "sunlight_absorbed_by_an_opaque_piece_percent": 42, "daylight_through_a_10_nm_film_percent": 13, "width_of_hyperbolic_range_eV": 0.0, "absorption_of_a_small_sphere_in_water_um2_per_um3": {"400 to 700 nm": 9.4, "700 to 1350 nm": 3.7}, "mean_interband_ε2_from_800_to_2500_nm": 25}, "structure": {"cell": {"a": 4.84, "b": 3.654, "c": 5.921, "beta": 91.34}, "sites": [["Ni", "1a", 0, 0, 0], ["Ni", "1b", 0.4759, 0.5, 0.5178], ["Sb", "1a", 0.7839, 0, 0.376], ["As", "1a", 0.2131, 0, 0.6531], ["As", "1b", 0.2887, 0.5, 0.1358], ["As", "1b", 0.7002, 0.5, 0.881]], "relaxed_in": "r²SCAN", "starting_structure": "a calculated one from the Open Quantum Materials Database"}, "ground_state": {"method": "r²SCAN", "program": "dft", "energy_above_hull_meV_per_atom": 23, "magnetic_order": "none"}, "notes_on_the_results": {"notes": ["The free electrons' plasma energy is 4.18 eV (4.8 along b, 4.0 at 43° from c and 3.5 at 42° from a). The plasmon is given for light polarised in the direction in which the crystal conducts best. That polarisation's ε₁ first rises through zero at 0.95 eV, but with an ε₂ of 20 that is too damped to count as a plasmon. The lowest zero that is sharp, or has little loss, is the plasmon at 19.39 eV.", "Up to 8 eV, the mean ε₂ of the transitions between bands has a local peak of 34 at 2.0 eV. For light polarised in the direction in which the crystal conducts best, the ε₂ of the transitions between bands is already over 1 at 0.3 eV, the lowest energy that is looked at, so no onset is given. A clear window, in which it stays under 1 just above the plasmon, is looked for only where the plasmon lies under 5 eV.", "The absorption of a small sphere of it in water has no strong, clear peak between 0.5 and 5 eV, but rises to 73 μm² per μm³ by 5 eV. The sphere's plasmon needs ε₁ near −3.5 and a small ε₂.", "From 2.17 eV to 2.59 eV, ε₁ is negative for one polarisation and positive for another, and that is the widest of several such stretches. But to count as hyperbolic it has to be larger in size than ε₂ in both, and no such range is 0.05 eV wide. Within that stretch it comes nearest at 2.32 eV, where ε is −3.4 + 29i along b and 3.7 + 31i at 28° from c."]}, "run_times": {"this_property": ["r²SCAN single point with independent-particle optics (6 atoms, 560 k-points, 140-point k-mesh for the optics, 92 bands, k·p interpolation between the k-points): 97 s on 4 vCPUs (AMD EPYC)."]}}